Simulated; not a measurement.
{"formula": "Ca2HfZrN4", "space_group": "P2/m", "property": "band gap", "method": {"name": "HSE06, without phonons or spin–orbit coupling, but for the values that name the coupling", "program": "dft", "known_error": "In our tests on 150 semiconductors to which it gave 1 to 4 eV, HSE06 missed the measured gap by 0.3 eV on average, and was up to about 1 eV too narrow in ionic ones."}, "notes": ["The change that spin–orbit coupling makes to the gap is from HSE06 made self-consistent with it.", "Coordinates of k are in the reciprocal axes of the conventional cell."], "values": {"band_gap_eV": 1.41, "gap_type": "direct", "valence_top_at": "Γ", "conduction_bottom_at": "Γ", "least_direct_gap_eV": 1.41, "band_gap_with_spin_orbit_eV": 1.37, "gap_type_with_spin_orbit": "indirect, but nearly direct", "least_direct_gap_with_spin_orbit_eV": 1.39}, "structure": {"cell": {"a": 5.706, "b": 3.294, "c": 5.904, "beta": 108.8}, "sites": [["Ca", "1a", 0, 0, 0], ["Ca", "1e", 0.5, 0.5, 0], ["Hf", "1f", 0, 0.5, 0.5], ["Zr", "1g", 0.5, 0, 0.5], ["N", "2m", 0.236, 0, 0.7137], ["N", "2n", 0.26, 0.5, 0.2859]], "relaxed_in": "r²SCAN", "starting_structure": "a calculated one from the Alexandria database"}, "ground_state": {"method": "r²SCAN", "program": "dft", "energy_above_hull_meV_per_atom": 1, "band_gap_eV": 0.83, "band_gap_with_spin_orbit_eV": 0.8, "magnetic_order": "none"}, "notes_on_the_results": {"notes": ["The conduction bands are as low at the zone-boundary point k = (0.5, 0.5, −0.5), to within 0.01 eV."]}, "run_times": {"this_property": ["HSE06 single point (8 atoms, 128 k-points): 14 s on 16 vCPUs (AMD EPYC).", "HSE06 single point with band energies (8 atoms, 45 k-points, bands at 1 k-point): 11 s on 16 vCPUs (AMD EPYC).", "HSE06+SOC single point with band energies (8 atoms, 45 k-points, bands at 1 k-point): 46 s on 16 vCPUs (AMD EPYC).", "Together these used 19 vCPU-minutes."]}}